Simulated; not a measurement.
{"material": "amorphous SiO₂/largely crystalline HfO₂ with an oxide layer of 75% La and 25% P", "family": "dipole layers between amorphous silica and largely crystalline hafnia", "design": {"dopant": "La", "codopant": "P", "share": 25}, "added_cations_1e14_per_cm2": {"La": 5.44, "P": 1.81}, "method": "Learned potentials made this structure. NEP89 quenched the two films, and PET-MAD relaxed them, and then, with every mass set to 25 u, melted the middle of the stack at 5000 K, held it at 3200 K for 4.5 ps, cooled it to 1400 K in 9 ps and then to 100 K, and relaxed it. r²SCAN at 500 eV (PAW, Γ point, dipole correction) then relaxed it for up to 12 steps, towards 0.12 eV/Å. Atoms tagged 0 stayed where the potentials put them, and those tagged 2 moved as one body. The undoped stacks' and crystalline oxides' values were calculated beforehand in the DFT code, with the same PAW files. A threshold shift is the vacuum step of a blank, which is the same stack with a layer of HfO₂, less this stack's. In trials with P alone, no chain of bonds joined the silica to the hafnia in 3 of 16 cells. The shift of such a cell is that of two separate faces with the oxide between them, and not of a bonded gate stack.", "check_against_measurements": "This method missed its check: for six elements, differences between mean shifts were 0.32 V off, where 0.25 was allowed and predicting no change gives 0.44. That supports a large change's direction, and not its size. The other quantities are unchecked. No measured shift was compared for P.", "limits": "There is no silicon channel, gate metal or fixed charge, and the layer was put at the interface by hand. The potentials have no explicit long-range electrostatics. PET-MAD's energies favour large dipoles more than r²SCAN's do, so it probably exaggerates differences between layers. The slab's free faces can set its gap. The melt's height is fixed by an assumed volume for each oxide, which the added thickness mostly repeats.", "note": "This is one small glass. Its step scatters from glass to glass by 0.6 to 1.2 V, depending on the layer, so only the mean of many is a prediction. A state's shares are as the DFT code divides it among the atoms, and another division would give other shares.", "zero_of_the_shifts": "The blank only adds HfO₂ to HfO₂, which should shift nothing, yet its vacuum step lies 0.26 ± 0.05 V from that of the stack with no layer, for an unknown cause. So the zero of these shifts is unsure by about that much, and those from the blank were mostly more negative than the measured ones.", "threshold_shift_of_all_cells_V": {"mean": -0.515, "standard_error": 0.074, "cells": 128, "mean_from_the_stack_with_no_layer": -0.25}, "r2SCAN": {"vacuum_step_hafnia_less_silica_eV": -1.98, "slab_gap_eV": 4.142, "highest_filled_state_shares": {"O": 0.95, "Si": 0.01, "Hf": 0.01, "La": 0.02, "P": 0.0}, "lowest_empty_state_shares": {"O": 0.4, "Si": 0.0, "Hf": 0.6, "La": 0.0, "P": 0.0}, "threshold_shift_V": 0.519, "largest_force_left_eV_per_angstrom": 0.042, "dopants": {"La": {"effective_coordination_number": 5.33, "oxygen_bond_angstrom": 2.409, "share_of_its_oxygens_on_Si": 0.52, "share_of_its_oxygens_on_Hf": 0.32}, "P": {"effective_coordination_number": 3.84, "oxygen_bond_angstrom": 1.528, "share_of_its_oxygens_on_Si": 0.0, "share_of_its_oxygens_on_Hf": 0.29}}, "Si_O_Si_bridges": 43, "oxygens_on_one_Si": 10, "O_O_bonds": 0}, "structure_from_the_learned_potentials": {"cell_angstrom": [10.5, 10.5, 30.0], "elements": "O Si O O O O O O O O O O O Si Si Si O O Si Si O O O O Si Si O Si Si O Si O Si O O O O Si O Si Si O O O Si O O O O O Si O O O O O O O Si O Si O Si O O Si Si Si Si O O O Hf O O Hf Hf O O O O O O O O O O O O Hf O O O Hf O Hf O O O O O O Hf O Hf O O Hf Hf Hf O O Hf O O O Hf Hf O O O O Hf O Hf Hf O Hf O Hf O Hf O O Hf Hf O O O Hf O O O Hf La O O P O O O La O O La La O O O O La O O O P La", "tags": "0110011100010000110011011111000110010011100000101001011000011110001100111112112222211121222111121121222111221121222211221121212211222112221112121111111111111111111111", "positions_angstrom": [[9.02, 7.674, 6.189], [8.004, 3.996, 15.417], [3.326, 7.494, 10.933], [6.569, 7.898, 8.799], [5.704, 0.952, 7.841], [4.317, 8.678, 13.006], [7.349, 6.257, 12.493], [2.397, 1.726, 9.934], [7.184, 9.766, 6.251], [5.627, 4.313, 5.623], [6.888, 3.154, 7.508], [1.713, 4.328, 11.159], [9.786, 10.264, 6.149], [10.114, 6.482, 6.527], [3.222, 9.884, 6.469], [6.782, 3.162, 5.879], [9.145, 7.865, 13.618], [2.222, 7.05, 13.375], [4.653, 4.762, 6.889], [9.652, 3.538, 6.164], [5.672, 5.974, 10.475], [9.978, 5.859, 12.288], [3.261, 10.345, 8.021], [5.798, 2.693, 9.877], [5.956, 5.6, 12.022], [2.092, 7.782, 9.921], [1.872, 9.422, 9.885], [8.752, 7.06, 12.275], [9.175, 4.836, 8.786], [6.327, 1.685, 5.389], [5.993, 0.391, 6.317], [7.108, 9.976, 10.378], [5.502, 9.226, 13.934], [0.166, 2.249, 6.022], [3.303, 5.57, 6.464], [10.399, 0.233, 15.479], [5.41, 5.811, 7.855], [2.508, 6.942, 6.881], [6.816, 9.588, 13.033], [5.397, 2.712, 11.422], [7.805, 8.736, 9.574], [2.224, 7.022, 8.474], [3.272, 8.268, 6.389], [9.987, 6.098, 8.119], [8.67, 9.215, 6.68], [1.891, 0.118, 5.848], [8.556, 7.842, 10.787], [4.352, 3.371, 7.725], [6.036, 1.365, 12.09], [10.084, 5.055, 5.717], [0.534, 0.724, 6.551], [9.91, 4.498, 10.16], [1.067, 7.062, 6.17], [1.308, 2.04, 12.317], [6.067, 3.971, 12.194], [8.748, 9.251, 8.301], [8.274, 3.358, 5.308], [9.363, 3.619, 7.747], [5.638, 2.512, 8.314], [3.826, 2.845, 11.68], [7.194, 0.165, 11.855], [4.673, 6.131, 12.839], [0.463, 5.39, 11.025], [4.597, 10.316, 5.749], [0.81, 0.624, 8.181], [6.348, 6.304, 9.054], [2.254, 2.738, 11.264], [3.549, 7.312, 12.548], [2.168, 0.381, 9.071], [7.698, 5.417, 9.05], [8.641, 0.738, 12.12], [0.878, 6.867, 10.524], [0.228, 7.708, 18.709], [4.989, 0.096, 14.646], [7.234, 9.226, 20.887], [1.972, 0.812, 24.26], [1.931, 10.116, 20.579], [1.674, 6.318, 19.318], [3.721, 7.211, 24.691], [3.721, 10.018, 24.632], [7.22, 10.02, 24.64], [7.223, 1.962, 24.69], [3.722, 4.769, 24.637], [5.913, 1.459, 19.723], [7.175, 3.718, 21.05], [7.186, 6.236, 20.816], [8.962, 4.816, 22.684], [2.28, 0.09, 16.45], [8.971, 7.537, 22.876], [8.971, 0.815, 24.262], [5.47, 10.064, 22.678], [7.685, 3.008, 16.727], [3.722, 6.06, 20.76], [5.278, 10.307, 20.548], [0.21, 8.854, 20.989], [1.972, 6.063, 24.264], [3.084, 3.208, 17.052], [0.466, 1.335, 17.668], [8.961, 10.064, 22.678], [9.043, 9.021, 18.88], [7.22, 4.771, 24.645], [5.471, 4.815, 22.683], [5.473, 0.814, 24.264], [5.272, 4.04, 18.748], [5.516, 4.998, 20.523], [3.659, 8.9, 21.041], [3.722, 1.959, 24.69], [0.222, 3.4, 23.164], [0.01, 2.479, 19.301], [2.133, 4.742, 20.565], [1.969, 4.811, 22.682], [8.678, 1.243, 19.365], [3.724, 8.649, 23.161], [1.972, 2.285, 22.872], [5.472, 7.536, 22.878], [1.969, 10.06, 22.677], [3.6, 7.521, 19.314], [8.78, 4.882, 20.57], [0.22, 10.019, 24.63], [0.223, 7.211, 24.69], [7.232, 0.046, 16.925], [3.46, 0.78, 19.93], [0.222, 8.648, 23.16], [1.949, 8.928, 18.973], [7.222, 3.405, 23.167], [9.131, 10.174, 20.52], [7.223, 7.213, 24.692], [3.722, 3.4, 23.164], [0.186, 3.888, 21.028], [7.126, 1.646, 18.035], [0.224, 1.96, 24.689], [8.97, 6.065, 24.267], [5.474, 2.287, 22.878], [9.245, 6.581, 19.521], [7.332, 7.647, 19.348], [5.473, 6.064, 24.268], [8.972, 2.288, 22.876], [0.221, 4.769, 24.635], [5.5, 6.584, 19.091], [4.007, 2.533, 18.83], [3.837, 3.544, 20.97], [1.972, 7.534, 22.874], [1.957, 3.206, 19.261], [7.221, 8.654, 23.164], [0.476, 6.43, 14.728], [9.236, 4.987, 15.406], [5.318, 9.082, 19.012], [2.524, 3.339, 15.654], [5.913, 8.274, 15.194], [5.099, 1.6, 17.3], [1.311, 2.235, 15.495], [5.504, 6.136, 16.672], [10.461, 7.686, 16.78], [6.488, 4.622, 15.23], [5.732, 2.271, 14.8], [4.505, 9.768, 16.817], [0.379, 0.928, 20.609], [8.075, 2.834, 14.247], [1.854, 4.657, 15.417], [3.736, 7.508, 17.314], [9.986, 1.767, 13.523], [9.152, 3.821, 18.948], [7.361, 7.34, 17.374], [3.556, 2.992, 14.608], [1.009, 0.864, 16.321], [8.423, 8.815, 15.953]]}, "structure_after_r2SCAN": {"cell_angstrom": [10.5, 10.5, 30.0], "elements": "O Si O O O O O O O O O O O Si Si Si O O Si Si O O O O Si Si O Si Si O Si O Si O O O O Si O Si Si O O O Si O O O O O Si O O O O O O O Si O Si O Si O O Si Si Si Si O O O Hf O O Hf Hf O O O O O O O O O O O O Hf O O O Hf O Hf O O O O O O Hf O Hf O O Hf Hf Hf O O Hf O O O Hf Hf O O O O Hf O Hf Hf O Hf O Hf O Hf O O Hf Hf O O O Hf O O O Hf La O O P O O O La O O La La O O O O La O O O P La", "tags": "0110011100010000110011011111000110010011100000101001011000011110001100111112112222211121222111121121222111221121222211221121212211222112221112121111111111111111111111", "positions_angstrom": [[9.02, 7.674, 6.189], [8.006, 4.151, 15.31], [3.338, 7.487, 10.879], [6.569, 7.898, 8.799], [5.704, 0.952, 7.841], [4.225, 8.76, 12.942], [7.354, 6.275, 12.482], [2.418, 1.751, 9.888], [7.184, 9.766, 6.251], [5.627, 4.313, 5.623], [6.888, 3.154, 7.508], [1.728, 4.381, 11.095], [9.786, 10.264, 6.149], [10.114, 6.482, 6.527], [3.222, 9.884, 6.469], [6.782, 3.162, 5.879], [9.118, 7.942, 13.565], [2.198, 7.076, 13.291], [4.653, 4.762, 6.889], [9.652, 3.538, 6.164], [5.666, 5.968, 10.469], [9.972, 5.908, 12.266], [3.261, 10.345, 8.021], [5.847, 2.75, 9.859], [5.954, 5.636, 12.022], [2.088, 7.799, 9.904], [1.869, 9.437, 9.89], [8.739, 7.1, 12.243], [9.175, 4.836, 8.786], [6.327, 1.685, 5.389], [5.993, 0.391, 6.317], [7.071, 10.016, 10.306], [5.425, 9.331, 13.83], [0.166, 2.249, 6.022], [3.303, 5.57, 6.464], [10.316, 0.419, 15.368], [5.41, 5.811, 7.855], [2.508, 6.942, 6.881], [6.757, 9.591, 12.93], [5.402, 2.759, 11.384], [7.787, 8.755, 9.555], [2.224, 7.022, 8.474], [3.272, 8.268, 6.389], [9.987, 6.098, 8.119], [8.67, 9.215, 6.68], [1.891, 0.118, 5.848], [8.536, 7.876, 10.768], [4.352, 3.371, 7.725], [6.03, 1.402, 12.037], [10.084, 5.055, 5.717], [0.534, 0.724, 6.551], [9.906, 4.517, 10.166], [1.067, 7.062, 6.17], [1.328, 2.094, 12.249], [6.046, 4.002, 12.208], [8.748, 9.251, 8.301], [8.274, 3.358, 5.308], [9.363, 3.619, 7.747], [5.638, 2.512, 8.314], [3.834, 2.894, 11.611], [7.161, 0.187, 11.784], [4.683, 6.208, 12.832], [0.464, 5.436, 11.007], [4.597, 10.316, 5.749], [0.81, 0.624, 8.181], [6.348, 6.304, 9.054], [2.267, 2.79, 11.195], [3.535, 7.352, 12.495], [2.168, 0.381, 9.071], [7.698, 5.417, 9.05], [8.616, 0.726, 12.067], [0.854, 6.915, 10.503], [0.167, 7.967, 18.598], [4.957, 0.235, 14.499], [7.18, 9.488, 20.752], [1.919, 1.102, 24.105], [1.882, 10.378, 20.418], [1.613, 6.568, 19.184], [3.668, 7.501, 24.536], [3.668, 10.308, 24.477], [7.167, 10.31, 24.485], [7.17, 2.252, 24.535], [3.668, 5.059, 24.482], [5.856, 1.692, 19.582], [7.123, 3.974, 20.898], [7.121, 6.487, 20.666], [8.908, 5.106, 22.529], [2.2, 0.256, 16.309], [8.917, 7.827, 22.721], [8.918, 1.105, 24.107], [5.417, 10.354, 22.524], [7.696, 3.146, 16.6], [3.662, 6.304, 20.621], [5.232, 10.542, 20.392], [0.162, 9.122, 20.84], [1.919, 6.353, 24.109], [2.995, 3.312, 16.91], [0.428, 1.577, 17.516], [8.907, 10.354, 22.523], [8.983, 9.283, 18.738], [7.166, 5.061, 24.49], [5.417, 5.105, 22.528], [5.42, 1.104, 24.109], [5.199, 4.285, 18.578], [5.457, 5.24, 20.362], [3.609, 9.159, 20.891], [3.668, 2.249, 24.535], [0.169, 3.69, 23.009], [-0.038, 2.74, 19.128], [2.072, 4.991, 20.408], [1.916, 5.101, 22.527], [8.628, 1.506, 19.221], [3.67, 8.939, 23.006], [1.919, 2.575, 22.718], [5.418, 7.826, 22.724], [1.916, 10.35, 22.522], [3.533, 7.75, 19.177], [8.73, 5.138, 20.41], [0.166, 10.309, 24.475], [0.169, 7.501, 24.535], [7.167, 0.231, 16.762], [3.412, 1.01, 19.743], [0.169, 8.938, 23.005], [1.9, 9.174, 18.834], [7.168, 3.695, 23.012], [9.079, 10.441, 20.362], [7.17, 7.503, 24.538], [3.669, 3.69, 23.009], [0.13, 4.14, 20.88], [7.073, 1.815, 17.878], [0.17, 2.25, 24.534], [8.917, 6.355, 24.112], [5.421, 2.577, 22.723], [9.193, 6.847, 19.413], [7.261, 7.896, 19.207], [5.419, 6.354, 24.113], [8.918, 2.578, 22.721], [0.167, 5.059, 24.48], [5.432, 6.82, 18.956], [3.959, 2.758, 18.671], [3.784, 3.798, 20.825], [1.918, 7.824, 22.72], [1.908, 3.464, 19.113], [7.168, 8.944, 23.009], [0.454, 6.584, 14.693], [9.253, 5.116, 15.334], [5.301, 9.311, 18.865], [2.487, 3.478, 15.499], [5.823, 8.409, 15.115], [5.065, 1.816, 17.145], [1.272, 2.385, 15.307], [5.461, 6.33, 16.542], [10.396, 7.911, 16.68], [6.494, 4.788, 15.151], [5.731, 2.427, 14.663], [4.435, 9.975, 16.679], [0.334, 1.187, 20.437], [8.069, 3.007, 14.125], [1.839, 4.806, 15.292], [3.668, 7.715, 17.19], [9.945, 1.891, 13.369], [9.13, 4.105, 18.782], [7.329, 7.523, 17.256], [3.545, 3.147, 14.48], [0.946, 1.055, 16.179], [8.369, 8.994, 15.803]]}, "run_times": ["melt and quench of 2 cells with the learned potential PET-MAD, 64 runs (166 atoms): 2,518 to 6,995 s each on 4 vCPUs (AMD EPYC, Intel Xeon).", "r²SCAN relaxation, 128 runs (166 atoms): 120 to 967 s each on 16 vCPUs (AMD EPYC, Intel Xeon).", "HSE06 single point, 4 runs (166 atoms): 465 to 1,938 s each on 16 vCPUs (AMD EPYC, Intel Xeon)."]}